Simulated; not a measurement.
{"formula": "Ni12IrGe3", "space_group": "P4/mmm", "property": "Mössbauer parameters", "of": {"nucleus": "193Ir"}, "method": {"name": "r²SCAN", "program": "dft", "known_error": "These runs use the DFT code's usual PAW data, as the ground state did."}, "notes": ["The hyperfine field rests on the calculated magnetic order, leaves out its orbital and dipolar parts, which can be as large, and isn't given as a value. It has hardly been tested at this nucleus, and may be several times off.", "Spin–orbit coupling is left out, which can move the gradients at and beside Ir. In our tests it moved some heavy elements' by next to nothing, and Bi's in Bi₂Se₃ by over half.", "The gradients are those of the magnetic state, whose order, uneven filling of the orbitals or slight distortion can give a site a gradient or an asymmetry that the structure's symmetry forbids.", "The remaining notes are on the crystal's structure and ground state.", "The magnetic orders were compared without spin–orbit coupling, which is strong on Ir, and can change which is lowest.", "r²SCAN can give a metal moments that are too large, or that the real one lacks, and can choose the wrong order."], "caution": "The crystal's structure or ground state is in some doubt; see the notes after the results.", "structure": {"cell": {"a": 3.553, "c": 14.195}, "sites": [["Ni", "1a", 0, 0, 0], ["Ni", "1b", 0, 0, 0.5], ["Ni", "2g", 0, 0, 0.2526], ["Ni", "4i", 0, 0.5, 0.1277], ["Ni", "4i", 0, 0.5, 0.3761], ["Ir", "1c", 0.5, 0.5, 0], ["Ge", "1d", 0.5, 0.5, 0.5], ["Ge", "2h", 0.5, 0.5, 0.253]], "relaxed_in": "r²SCAN", "starting_structure": "a calculated one from the Alexandria database"}, "values": {"sites": {"Ir": {"isomer_shift_mm_per_s": 0.97, "quadrupole_splitting_mm_per_s": -0.8, "Vzz_1e21_V_per_m2": -5.22, "asymmetry": 0, "Vzz_axis": "along c", "contact_hyperfine_field_T": null}}}, "ground_state": {"method": "r²SCAN", "program": "dft", "energy_above_hull_meV_per_atom": 35, "magnetic_order": "ferromagnetic", "kind_of_order_is_decided_in_this_method": false}, "notes_on_the_results": {"notes": ["The parameters are for atoms at rest. Velocities are for the γ ray of 73 keV. The splitting has the sign of eQVzz, for the ground level's tabulated quadrupole moment Q of +751 mb (Stone, IAEA, INDC(NDS)-0833, 2021).", "At Ir the calculation gives a contact hyperfine field of −16.0 T, counted as positive along the crystal's net spin moment.", "By Löwdin's projections in the DFT code, Ir's d orbitals hold 8.07 electrons, and dxy + dx²−y² − (dxz + dyz)/2 − dz² is −0.07, with z along the axis of Vzz. These counts move charge from anions to cations, so they compare only between sites with like neighbours, and to about 0.03 electron. A positive imbalance makes Vzz more positive, but uneven p orbitals, which aren't counted, often outweigh it.", "The isomer shift is against Ir metal, from the density at the nucleus by a straight line that is fitted to the measured shifts of 7 sites. So few sites make the known error itself unsure, and five of them are complex ions, which we calculated in salts of our own choice.", "The remaining notes are on the crystal's structure and ground state.", "The magnetic order is undecided, since the lowest states are too close to rank with confidence."]}, "run_times": {"this_property": ["r²SCAN single point with electric field gradients (16 atoms, 972 k-points, spin-polarised): 1.9 min on 16 vCPUs (Intel Xeon).", "r²SCAN single point with electric field gradients on a coarser k-mesh as a check (16 atoms, 484 k-points, spin-polarised): 3.4 min on 4 vCPUs (Intel Xeon).", "r²SCAN single point (16 atoms, 1,352 k-points, spin-polarised): 2.4 min on 16 vCPUs (AMD EPYC).", "Together these used 82 vCPU-minutes."]}}